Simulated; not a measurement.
{"formula": "NaInSe2", "space_group": "R-3m", "property": "an insulator's quasiparticle gap, as photoemission measures it", "method": {"name": "a repeat of G₀W₀, starting from the crystal as relaxed in r²SCAN", "program": "VASP 6.6.1", "settings": {"start": "r²SCAN"}, "as_run": ["G₀W₀ was repeated only on a coarser k-mesh and with the smaller bases, with no estimate of the repeat's own error. The corrections for finer meshes and for the largest basis are our DFT code's in both results, and are unchecked."], "by_quantity": ["band gap, least direct gap: G₀W₀ from r²SCAN"], "the_first_calculation_in_general": "One step of many-body perturbation theory corrects a starting functional's band edges for screened exchange and correlation. Excitons, phonons and spin–orbit coupling, which usually lower absorption edges, are left out. Started from r²SCAN it averaged 0.1 eV above 24 simple solids' measured gaps, and started from HSE06 0.3, scattering by 0.2. From r²SCAN, shallow filled d levels left gaps too narrow, by 1.4 eV in CuCl and 0.5 in ZnO, probably partly because our basis is incomplete. Our DFT code calculates the quasiparticle levels. Our own scripts extrapolate them in plane waves and k-points, interpolate the corrections onto the crystal's denser bands, and for heavy atoms may estimate spin–orbit coupling from its effect in r²SCAN."}, "caution": "Some of these results are doubtful; see the notes after them.", "structure": {"cell": {"a": 3.997, "c": 20.88}, "sites": [["Na", "3a", 0, 0, 0], ["In", "3b", 0, 0, 0.5], ["Se", "6c", 0, 0, 0.2406]], "relaxed_in": "r²SCAN", "starting_structure": "a measured one from the Crystallography Open Database"}, "values": {"band_gap_by_G₀W₀_from_r²SCAN_in_eV": 2.29, "least_direct_gap_by_G₀W₀_from_r²SCAN_in_eV": 2.51, "excess_of_the_least_direct_gap_over_the_band_gap_by_G₀W₀_from_r²SCAN_in_eV": 0.22}, "notes_on_the_results": {"notes": ["VASP repeated G₀W₀ from r²SCAN on the ground state's structure, with its own PAW files, on 49 k-points. A band edge lies off that mesh, so the two codes are taken to differ there as they do on it. VASP also repeated the runs that extrapolate the basis, up to a cutoff of 260 eV in the screening, on a coarse mesh. The corrections for finer meshes and higher cutoffs are our DFT code's.", "Band gap by G₀W₀: 2.29 eV with VASP's runs in place of those of our DFT code, against 2.28 from our DFT code alone. The least direct gap is 2.51 eV, against 2.46.", "G₀W₀ was repeated only on a coarser k-mesh and with the smaller bases, with no estimate of the repeat's own error. The corrections for finer meshes and for the largest basis are our DFT code's in both results, and are unchecked."]}, "run_times": {"this_calculation": ["VASP, G₀W₀@r²SCAN quasiparticle energies with their ground state, 4 runs (4 atoms): from 51 s (4 k-points, 256 bands, 100 eV screening cutoff) to 7.5 min (49 k-points, 256 bands, 100 eV screening cutoff) on 16 vCPUs, summing to 12 min."]}}